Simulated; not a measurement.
{"formula": "La3Zn4Sn4", "space_group": "Immm", "property": "Bader charges", "method": {"name": "r²SCAN, with Bader's analysis of the density", "program": "our DFT code", "known_error": "In our tests on over 100 crystals, our DFT code's and VASP's mean charges of an element differed by 0.01 e in the median, and by about 0.3 e at most, in perchlorates, where our DFT code's match a calculation with all the electrons."}, "notes": ["Sites are numbered by element in the order of the structure's list, and are given only where an element's atoms differ by 0.05 e or more.", "A Bader charge is not an oxidation state: in a salt it's usually smaller, and in an alloy it also counts how the atoms share the space.", "Our own script averages the atoms' charges, and gives any maximum of the density on a bond between two like atoms of a non-metal or metalloid to those atoms.", "Electrons between the atoms, as in an electride, count as an atom's unless the density has a maximum there.", "The values leave out spin–orbit coupling."], "values": {"mean_charges_e": {"La": 1.43, "Zn": -0.27, "Sn": -0.81}, "charges_of_unlike_sites_e": {"Zn1": -0.05, "Zn2": -0.48, "Sn1": -0.87, "Sn2": -0.74}, "mean_basin_volumes_Å3": {"La": 25.1, "Zn": 19.8, "Sn": 29.8}}, "structure": {"cell": {"a": 4.482, "b": 4.558, "c": 26.802}, "sites": [["La", "2a", 0, 0, 0], ["La", "4j", 0.5, 0, 0.3524], ["Zn", "4i", 0, 0, 0.2506], ["Zn", "4j", 0.5, 0, 0.0963], ["Sn", "4i", 0, 0, 0.4477], ["Sn", "4j", 0.5, 0, 0.193]], "relaxed_in": "r²SCAN", "starting_structure": "a calculated one from the Open Quantum Materials Database"}, "ground_state": {"method": "r²SCAN", "program": "our DFT code", "energy_above_hull_meV_per_atom": 40, "magnetic_order": "none"}, "run_times": {"this_property": ["Our DFT code, r²SCAN single point with Bader charges (11 atoms, 324 k-points): 73 s on 4 vCPUs (Intel Xeon)."]}}